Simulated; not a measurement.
{"fragment": "Si(CH3)(OH)", "formula": "SiCH4O", "face": "W(110)", "about": "Part of a network of reactions for the thermal atomic layer deposition of W on itself. The slab was cut from the crystal at rev-vdW-DF2's lattice (a = 3.172 Å), and is 6.7 Å thick, with its lowest 50% of atoms held. In rev-vdW-DF2's tests of this slab with Cl, CO and an adatom, a finer k-mesh than the energies' moved an energy of adsorption by up to 0.04 eV (2.1%), a wider cell (where the site was the same) by 0.010 eV (0.5%), and more held layers by 0.02 eV (0.8%), where the percentages are of those energies' mean size.", "method": "Plane-wave PAW DFT. rev-vdW-DF2 made the structures and vibrations, from starts that learned potentials proposed, and r²SCAN+rVV10, optB88-vdW and RPBE are single points on those structures. optB88-vdW is close kin to rev-vdW-DF2, so their agreement shows little, and RPBE has no dispersion, so it binds large fragments too weakly. A star marks what is adsorbed. Each fragment is alone in its cell on a clean face, where a film that grows is crowded and rough. Energies are electronic, with no zero-point energy unless they say so. The slab is W64, with its lowest 32 atoms held, in a cell of 1.14 nm² by 25 Å, with a dipole correction. Its k-mesh is 3×3 for structures and 3×3 for energies, which are extrapolated from a Gaussian smearing of 0.2 eV. Each energy had a search for lower electronic states. rev-vdW-DF2's also tested for a magnet, and the other methods have spin only where it found one. Free molecules and solids were relaxed in rev-vdW-DF2 too, in cells and meshes of their own, and each method has one cutoff for them and the slab. Atoms count as bonded within 1.22 times the sum of their covalent radii plus 0.1 Å, and hollows of different stacking aren't told apart. Wavenumbers are with the slab held still, so by the reduced mass the stretch of a bond to one of its atoms is too low, by up to about half where that atom is much the lighter.", "search": "The learned potential PET-MAD relaxed 112 starts, which were made by docking it at random sites. It then tried 64 changes to the lowest. Another learned potential relaxed 144 more starts. DFT relaxed 5 of the proposed structures.", "known_errors": ["Against 9 binding energies of H, O and small molecules on Ru, Rh and Ir, derived from measurements, the mean absolute error was 0.33 eV (29% of the mean size) in rev-vdW-DF2, 0.49 (43%) in r²SCAN+rVV10, 0.33 (29%) in optB88-vdW and 0.29 (25%) in RPBE. In rev-vdW-DF2, all of them were too strong. RPBE's error is mostly that of NH₃ and two alkanes, which it binds too weakly or not at all. In rev-vdW-DF2, 7 differences between them of over 0.2 eV (0.61 on average) were 25% off, and 100% had the right sign. So rev-vdW-DF2 missed our pass mark (0.2 eV and 25%, with differences under 50% off and 85% right in sign). Trends between faces are barely tested. No measured case had a halogen, a precursor or a large ligand, or was on Mo or a compound.", "A random 75 early fragments were searched again, about three times as hard and from another seed. In rev-vdW-DF2 that found a state over 0.1 eV lower (3% of a mean formation energy) in 6 of them, by at most 0.8 eV. The larger ones among them had had about 50 to 65 starts on PET-MAD, where later ones have 112."], "formation_energy_eV": {"reaction": "CH4(g) + SiH4(g) + H2O(g) → Si(CH3)(OH)* + 3 H2(g)", "rev-vdW-DF2": -2.14, "r²SCAN+rVV10": -2.37, "optB88-vdW": -2.08, "RPBE": -1.26, "range": "1.11 eV, 57% of their mean size (0.29 eV without RPBE)", "signs": "agree"}, "in_rev-vdW-DF2": {"bonded": "Si to 4 W; O to 1 W", "bonds_to_the_slab_Å": {"Si5–W(s)": [2.52, 2.56, 2.75, 3.09], "O6–W(s)": [2.22]}, "own_bonds_Å": {"C1–H2": 1.1, "C1–H3": 1.1, "C1–H4": 1.1, "C1–Si5": 1.88, "Si5–O6": 1.82, "O6–H7": 0.98}, "bader_charge_e": -0.27, "bader_charges_e": {"C1": -0.7, "H2": 0.02, "H3": 0.03, "H4": 0.02, "Si5": 1.12, "O6": -1.32, "H7": 0.56}, "work_function_eV": {"clean": 5.02, "with_it": 4.59}, "d_band_centre_of_the_bonded_atoms_when_clean_eV": 0.0, "largest_move_of_a_slab_atom_Å": 0.13, "wavenumbers_cm-1": "77 97 140 154 163 189 260 347 507 618 686 717 756 831 1215 1391 1393 2930 3013 3024 3572", "poses_and_their_eV_above_it_on_the_structures_mesh": [["Si to 4 W; O to 1 W", 0.0], ["Si to 3 W; O to 1 W", 0.02], ["Si to 3 W; O to 2 W", 0.03], ["Si to 3 W", 0.27]], "structure_Å": "C1 0.00 0.00 3.64; H2 0.88 -0.66 3.56; H3 -0.78 -0.51 4.22; H4 0.30 0.92 4.17; Si5 -0.65 0.40 1.92; O6 -2.11 1.42 2.31; H7 -1.91 2.29 2.71; W(s) -1.41 -1.05 0.01; W(s) -2.33 1.62 0.12; W(s) 1.37 -0.99 0.03; W(s) 0.50 1.65 0.00"}, "run_times": ["a search for a fragment's poses with the learned potential PET-MAD (71 atoms): 323 s on 16 vCPUs (AMD EPYC).", "relaxations with a learned potential, and not DFT (71 atoms): 25 s on one shared H100.", "rev-vdW-DF2 relaxation of a slab, 6 runs (64 to 71 atoms): 78 to 840 s each on 16 vCPUs (AMD EPYC, Intel Xeon).", "rev-vdW-DF2 single point on a slab, with a search for lower electronic states, 4 runs (64 to 71 atoms): 122 to 365 s each on 16 vCPUs (AMD EPYC, Intel Xeon).", "r²SCAN+rVV10 single point on a slab, with a search for lower electronic states, 2 runs (64 to 71 atoms): 151 to 207 s each on 16 vCPUs (AMD EPYC).", "optB88-vdW single point on a slab, with a search for lower electronic states, 2 runs (64 to 71 atoms): 45 to 96 s each on 16 vCPUs (AMD EPYC, Intel Xeon).", "RPBE single point on a slab, with a search for lower electronic states, 2 runs (64 to 71 atoms): 29 to 56 s each on 16 vCPUs (AMD EPYC).", "rev-vdW-DF2 force constants of an adsorbate by finite differences in the DFT code, 2 runs (71 atoms): 771 to 1,026 s each on 16 vCPUs (AMD EPYC)."]}